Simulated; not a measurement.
{"formula": "Hf4Mn2In5", "space_group": "P2/m", "property": "relaxed structure and formation energy", "method": {"name": "r²SCAN", "program": "dft", "known_error": "On magnetic metals in our tests, it missed measured formation enthalpies by 0.08 eV per atom and volumes by 2% on average. Its competing phases and elements may have used any of our builds. Put on one zero, their energies agreed within 0.13 meV per atom in nine of ten, but about one magnetic run in fifty ended in another state."}, "notes": ["A learned potential took the relaxation's first steps, and DFT finished it. No distortion of lower symmetry was looked for, except any that an order of spins or orbitals brings, so the crystal may be unstable against one.", "The values with spin–orbit coupling rest on a further run, with no atom moved and the spins started along c. All the others leave it out.", "The hull is built from a list of measured and predicted phases of these elements, in the same method. Most of those were relaxed by a learned potential and then loosely by DFT, which in a few left the potential's cell as it was.", "In our tests the cohesive energies of 22 transition metals missed by 0.4 eV per atom on average, and a compound carries its elements' errors in proportion.", "The states at the Fermi level are averaged over about 0.1 eV.", "A label such as Hf1 counts that element's sites, in the structure's order.", "Our list of phases has no other structure of this formula, so none was compared.", "r²SCAN can give a metal moments that are too large, or that the real one lacks, and can choose the wrong order."], "values": {"formation_energy_eV_per_atom": -0.207, "energy_above_hull_meV_per_atom": 30, "cohesive_energy_eV_per_atom": 4.2, "band_gap_eV": 0.0, "states_at_fermi_level_per_eV_per_atom": 0.48, "unenhanced_sommerfeld_coefficient_mJ_per_K2_per_mol_of_atoms": 1.12, "density_g_per_cm3": 10.24, "volume_Å3_per_atom": 20.61, "magnetic_order": "ferromagnetic", "kind_of_order_is_decided_in_this_method": true, "net_moment_μB_per_formula_unit": 4.46, "formation_energy_with_spin_orbit_eV_per_atom": -0.211, "band_gap_with_spin_orbit_eV": 0.0, "states_at_fermi_level_with_spin_orbit_per_eV_per_atom": 0.47, "dimensions_of_bonding": 3, "is_polar": false, "nearest_neighbours_Å": {"Mn–Mn": 2.56, "Hf–Mn": 2.7, "Mn–In": 2.83, "In–In": 3.02}, "neighbours": {"Hf1": "4 Mn (2 at 2.71 and 2 at 2.74 Å), 6 In (2 at 3.15, 2 at 3.17 and 2 at 3.21 Å) and 2 Hf at 3.27 Å", "Hf2": "2 Mn at 2.70 Å (74° apart), 8 In at 3.07 to 3.20 Å and 2 Hf at 3.27 Å", "Mn": "1 Mn at 2.56 Å, 6 Hf (2 at 2.70, 2 at 2.71 and 2 at 2.74 Å) and 2 In at 2.83 and 2.88 Å", "In1": "6 In (2 at 3.02, 2 at 3.04 and 2 at 3.27 Å) and 4 Hf at 3.09 Å", "In2": "1 Mn at 2.88 Å, 5 In at 3.04 to 3.33 Å and 6 Hf (2 at 3.17, 2 at 3.20 and 2 at 3.21 Å)", "In3": "1 Mn at 2.83 Å, 5 In (1 at 3.02, 2 at 3.27 and 2 at 3.33 Å) and 6 Hf (2 at 3.07, 2 at 3.13 and 2 at 3.15 Å)"}, "lowest_mixture_of_other_formulas": [{"formula": "Hf2In5", "space_group": "P4/mbm", "share_of_atoms": 0.424, "formation_energy_eV_per_atom": -0.251, "structure_is_from": "the Materials Project"}, {"formula": "HfIn", "space_group": "P4/mmm", "share_of_atoms": 0.303, "formation_energy_eV_per_atom": -0.257, "structure_is_by_analogy": true}, {"formula": "HfMn2", "space_group": "P6_3/mmc", "share_of_atoms": 0.273, "formation_energy_eV_per_atom": -0.192, "structure_is_from": "the Materials Project"}], "energy_above_that_mixture_meV_per_atom": 30}, "structure": {"cell": {"a": 7.584, "b": 3.267, "c": 9.178, "beta": 94.71}, "sites": [["Hf", "2m", 0.2877, 0, 0.5664], ["Hf", "2m", 0.312, 0, 0.1472], ["Mn", "2n", 0.426, 0.5, 0.3696], ["In", "1b", 0, 0.5, 0], ["In", "2n", 0.0452, 0.5, 0.3322], ["In", "2n", 0.3469, 0.5, 0.8595]], "relaxed_in": "r²SCAN", "before_relaxation": {"source": "a calculated one, made by putting other elements into a structure from the Materials Project or the Crystallography Open Database and relaxing it with the learned potential PET-OMat", "space_group": "P2/m", "cell": {"a": 7.576, "b": 3.265, "c": 9.249, "beta": 94.9}, "sites": [["Hf", "2m", 0.3074, 0, 0.5611], ["Hf", "2m", 0.3129, 0, 0.161], ["Mn", "2n", 0.4203, 0.5, 0.3611], ["In", "1b", 0, 0.5, 0], ["In", "2n", 0.0402, 0.5, 0.3366], ["In", "2n", 0.3462, 0.5, 0.8607]]}}, "notes_on_the_results": {"notes": ["The formation energy is relative to hcp Hf, antiferromagnetic δ-Mn (lower in r²SCAN than its usual form) and tetragonal In."]}, "run_times": {"relaxation_and_ground_state": ["The learned potential PET-OMat, first guess at the structure, which DFT may not use (11 atoms): 9 s on 4 vCPUs (AMD EPYC).", "r²SCAN single point, 29 runs: from 18 s (11 atoms, 210 k-points, light settings) to 3.6 min (22 atoms, 108 k-points, spin-polarised, light settings) on 4 vCPUs, summing to 40 min.", "r²SCAN relaxation, 2 runs (11 atoms, 168 k-points, 7 steps): 48 s and 90 s (spin-polarised) on 4 vCPUs.", "r²SCAN relaxation, 2 runs (22 atoms, spin-polarised): 5 s (96 k-points, 5 steps) and 7 s (84 k-points, 9 steps) on one H100 GPU.", "r²SCAN single point with band energies (11 atoms, 432 k-points, bands at 289 k-points, spin-polarised): 6.6 min on 4 vCPUs (Intel Xeon Platinum 8259CL).", "r²SCAN single point with density of states (11 atoms, 108 k-points, 864-point k-mesh for the density of states, spin-polarised): 15 s on 16 vCPUs (AMD EPYC).", "r²SCAN+SOC single point with density of states (11 atoms, 108 k-points, 864-point k-mesh for the density of states): 30 s on one H100 GPU.", "Together these used 3.4 vCPU-hours and 41 s of an H100."]}}